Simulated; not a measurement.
{"title": "On fluorinated wurtzite ZnO(10-10), with 11.9 F per nm², GaCl₃ hands one Cl to one Zn atom, and leaves with one of the surface's halogen atoms", "sort": "barrier of a ligand exchange", "process": "A model of a step in thermal atomic layer etching. Materials and reagents are varied systematically, so this pair needn't be a known or workable etch.", "equation": "F* + GaCl₃ → Cl* + GaFCl₂", "notation": "A star marks what is bound to the surface. Each gas is the one written molecule, though some would condense or form dimers, as those of Al and Ga do strongly.", "surface": "fluorinated wurtzite ZnO(10-10), with 11.9 F per nm². The reacting atom is one of the top Zn atoms, chosen for its bonds to F. It starts with 4 F and 1 O as neighbours, of which no F is terminal. Only paths that hand the ligand to that atom were searched.", "series": [{"series": "On fluorides and fluorinated surfaces, GaCl₃ hands one Cl to a metal atom, and leaves with one of the surface's halogen atoms", "what_changes": "the surface", "here": "fluorinated wurtzite ZnO(10-10), with 11.9 F per nm²"}, {"series": "On fluorinated wurtzite ZnO(10-10), with 11.9 F per nm², a reagent hands one Cl to one Zn atom, and leaves with one of the surface's halogen atoms", "what_changes": "the reagent", "here": "GaCl₃"}, {"series": "On fluorinated wurtzite ZnO(10-10), with 11.9 F per nm², MCl₃ hands one Cl to one Zn atom, and leaves with one of the surface's halogen atoms", "what_changes": "the central atom M", "here": "Ga"}, {"series": "On fluorinated wurtzite ZnO(10-10), with 11.9 F per nm², GaL₃ hands one L to one Zn atom, and leaves with one of the surface's halogen atoms", "what_changes": "the ligand L", "here": "Cl"}], "method": {"slab": "The slab was cut from the bulk crystal, with 4 bilayers, of which the lowest 2 are held. Some of the top layer's O were each exchanged for two F, at places that were sought with the learned potential PET-MAD and ranked in r²SCAN+rVV10. That layer is an oxyfluoride, with about a quarter of the F below the surface. Its back has the same ending, which is held too. For this record DFT relaxed all but the 72 held atoms of the slab's 144 (Zn₆₄O₄₈F₃₂), in a periodic cell of 12.23 by 12.23 Å at 116° (1.34 nm²) that is 30 Å high.", "dft": "Plane-wave PAW DFT, with a cutoff of 570 eV (around which the plane waves fade out), the Γ point alone, Gaussian smearing of 0.02 eV and a dipole correction. Each gas is one molecule in a box, at the same cutoff. Structures were converged on r²SCAN+rVV10's own forces, to 0.03 eV/Å unless a doubt says otherwise, by our optimiser, in which a learned potential only chooses the next point. Each energy is then a single point with a search for lower electronic states, magnetic ones included. The values in HSE06-D3(BJ), rev-vdW-DF2, RPBE and ωB97M-V are such single points on r²SCAN+rVV10's structures, and not those methods' own minima or saddles. RPBE has no dispersion term, so can put a state that dispersion binds, as it does a large adsorbed molecule, far too high.", "search": "Paths were searched with the potential PET-MAD (PET-MAD-S 1.6, learned from r²SCAN without spin), with D3(BJ) added. From 48 choices of reacting atoms it relaxed 258 poses with the bonds half made, tried to climb from 40 of them to saddles, and drove the bonds from 20 other starts, and found 23 paths, repeats included. The choices were of these sorts: Ga goes to a bridging F of the same Zn atom; Ga goes to a bridging F that isn't bonded to that Zn atom. 3 of the lowest paths were then tried in DFT. The record gives one that runs downhill from the gas if there is one, and otherwise the lowest, preferring those without side reactions. Each saddle has a negative curvature in DFT, and was followed down on both sides. A lower path, or another reaction altogether, may exist. Any barrier between the gas and the path's start wasn't searched for in DFT. Where a path's products lie above its saddle, it was ranked mostly by their energy in the potential. The potential also searched for deeper bound states, from about 30 starts in which the ligand had already passed. In r²SCAN+rVV10, none had a rise to the products over 0.1 eV above the path's largest.", "zero_point_terms": "They are harmonic, from the vibrations of 18 atoms at and around the reacting bonds, with all the others held.", "warnings": "The optimiser's points go through the program's interface for dynamics, which can warn of a trajectory's energy whenever the search jumps to an unrelated structure. A real change of electronic state at a given structure shows against its single point, and is then listed as a doubt."}, "known_errors": ["This sort missed our check against the temperatures at which chlorosilanes begin to exchange Cl for F on fluoride powders, which tests only an order. Over 14 cases, the path's highest point over the free reagent in r²SCAN+rVV10 put 16 of 22 like pairs (73%) in the measured order, where the mark was 75% and chance gives 50%. No other reagent or sort of surface was tested. Si(CH₃)₄, which doesn't react, lay above SiCl₄ on 5 of the 5 fluorides that have both values, where the mark was 5 of 6. No single step's measured barrier was found.", "A search with twice the effort and another seed led DFT to a highest saddle or a product over 0.1 eV lower in 8 of 28 repeated cases (by up to 1.19 eV), and to another sort of outcome in 3. On bare oxides alone, it found a lower one in 4 of 7. A finer k-mesh changed 14 cases' energies by 0.003 eV on average (0.4% of their mean size), and by at most 0.01.", "Molecules and crystals passed our check of the changes between like cases, against measured or tabulated enthalpies, which include the vibrations that these energies lack. r²SCAN+rVV10's mean errors, with their shares of the enthalpies' mean size, were 0.17 eV (5%) for 19 sublimations of halides, 0.10 eV (9%) for 13 gaseous dimers and adducts, 0.31 eV (33%) for 9 gas reactions that each exchange two to four F for Cl (half of it from InF₃ alone) and 0.33 eV (35%) for 4 reactions that form gaseous acetylacetonates. In the first two groups its values mostly lie above the enthalpies. On r²SCAN+rVV10's structures the four shares were 4, 8, 50 and 52% in HSE06-D3(BJ); 11, 10, 39 and 46% in rev-vdW-DF2; 43, 42, 41 and 53% in RPBE; 4, 5, 35 and 24% in ωB97M-V.", "Energies are electronic ones, extrapolated to no smearing, with no zero-point, thermal or entropy terms and no spin–orbit coupling. They hold for this slab and coverage, and the slab's size wasn't varied for this case."], "doubts": ["Some of these results are doubtful; see the notes after them."], "reacting_bonds": {"site_and_mechanism": "Ga goes to a bridging F that isn't bonded to that Zn atom", "bonds_to_form": ["Cl148–Zn131", "Ga145–F141"], "bonds_to_break": ["Ga145–Cl148"], "bonds_free_to_break_or_stay": ["F141–Zn130", "F141–Zn136"]}, "outcome": "One saddle was found on the path. The step's largest rise is from the path's end to the products apart.", "values": [{"quantity": "barrier", "definition": "The energy of the saddle less that of the adsorbed complex. The path itself starts 0.51 eV above the latter, and no barrier between those two was calculated.", "eV": {"r²SCAN+rVV10": 0.85, "HSE06-D3(BJ)": 0.65, "rev-vdW-DF2": 0.56, "RPBE": -0.07, "ωB97M-V": 0.8}, "agreement": "The slab's 4 methods with dispersion span 0.29 eV, or 34% of r²SCAN+rVV10's value. RPBE, without dispersion, has the opposite sign to r²SCAN+rVV10.", "zero_point_term_to_add_eV": {"r²SCAN+rVV10": -0.01}}, {"quantity": "saddle's energy from the gas", "definition": "The energy of the saddle less that of the reactants apart. It's negative where the saddle lies below the gas's level.", "eV": {"r²SCAN+rVV10": -0.55, "HSE06-D3(BJ)": -0.49, "rev-vdW-DF2": -0.24, "RPBE": 0.65, "ωB97M-V": -0.44}, "agreement": "The slab's 4 methods with dispersion agree on the sign, and span 0.31 eV, or 56% of r²SCAN+rVV10's value. RPBE, without dispersion, has the opposite sign to r²SCAN+rVV10.", "zero_point_term_to_add_eV": {"r²SCAN+rVV10": 0.03}}, {"quantity": "reverse barrier", "definition": "The energy of the saddle less that of the path's end.", "eV": {"r²SCAN+rVV10": 0.97, "HSE06-D3(BJ)": 0.78, "rev-vdW-DF2": 0.76, "RPBE": 0.42, "ωB97M-V": 0.93}, "agreement": "The slab's 4 methods with dispersion span 0.21 eV, or 22% of r²SCAN+rVV10's value.", "zero_point_term_to_add_eV": {"r²SCAN+rVV10": -0.02}}, {"quantity": "largest rise", "definition": "Each method's own largest rise from one state to a later one, between the reactants and the products, among the states that it calculated. In r²SCAN+rVV10 it's from the path's end to the products apart.", "eV": {"r²SCAN+rVV10": 2.58, "HSE06-D3(BJ)": 2.5, "rev-vdW-DF2": 2.08, "RPBE": 1.46, "ωB97M-V": 2.51}, "agreement": "The slab's 4 methods with dispersion span 0.50 eV, or 19% of r²SCAN+rVV10's value.", "zero_point_term_to_add_eV": {"r²SCAN+rVV10": -0.03}}, {"quantity": "adsorption energy", "definition": "The energy of the adsorbed complex less that of the reactants apart. It's negative where the gas binds. That state is a chemically bound adduct, with Ga145–O128 formed. Only places near the reacting sites were searched.", "eV": {"r²SCAN+rVV10": -1.4, "HSE06-D3(BJ)": -1.15, "rev-vdW-DF2": -0.8, "RPBE": 0.72, "ωB97M-V": -1.24}, "agreement": "The slab's 4 methods with dispersion agree on the sign, and span 0.60 eV, or 43% of r²SCAN+rVV10's value. RPBE, without dispersion, has the opposite sign to r²SCAN+rVV10.", "zero_point_term_to_add_eV": {"r²SCAN+rVV10": 0.05}}, {"quantity": "reaction energy", "definition": "The energy of the products apart less that of the reactants apart. It's negative where the step releases energy. The surface after was relaxed from this path's end, and may not be in its lowest form.", "eV": {"r²SCAN+rVV10": 1.06, "HSE06-D3(BJ)": 1.23, "rev-vdW-DF2": 1.08, "RPBE": 1.46, "ωB97M-V": 1.13}, "agreement": "The slab's 4 methods with dispersion agree on the sign, and span 0.17 eV, or 16% of r²SCAN+rVV10's value. RPBE, without dispersion, has the same sign as r²SCAN+rVV10.", "zero_point_term_to_add_eV": {"r²SCAN+rVV10": 0.02}}, {"quantity": "reaction energy before anything leaves", "definition": "The energy of the path's end less that of the reactants apart.", "eV": {"r²SCAN+rVV10": -1.52, "HSE06-D3(BJ)": -1.27, "rev-vdW-DF2": -1.0, "RPBE": 0.23, "ωB97M-V": -1.38}, "agreement": "The slab's 4 methods with dispersion agree on the sign, and span 0.52 eV, or 34% of r²SCAN+rVV10's value. RPBE, without dispersion, has the opposite sign to r²SCAN+rVV10.", "zero_point_term_to_add_eV": {"r²SCAN+rVV10": 0.05}}, {"quantity": "desorption energy of what leaves", "definition": "The energy of the products apart less that of the path's end. It includes the surface's relaxation afterwards, and no barrier to it was searched for.", "eV": {"r²SCAN+rVV10": 2.58, "HSE06-D3(BJ)": 2.5, "rev-vdW-DF2": 2.08, "RPBE": 1.23, "ωB97M-V": 2.51}, "agreement": "The slab's 4 methods with dispersion agree on the sign, and span 0.50 eV, or 19% of r²SCAN+rVV10's value. RPBE, without dispersion, has the same sign as r²SCAN+rVV10.", "zero_point_term_to_add_eV": {"r²SCAN+rVV10": -0.03}}, {"quantity": "reaction energy once the surface has settled", "definition": "The same equation's energy, with the surface after in the lowest form that a separate search found for the ligand on that atom. It was relaxed by DFT, at a cutoff of 570 eV throughout, and no path to it was calculated. This record's doubts don't cover that form.", "eV": {"r²SCAN+rVV10": -0.23, "rev-vdW-DF2": -0.21, "RPBE": -0.04, "HSE06-D3(BJ)": -0.27, "ωB97M-V": -0.21}, "agreement": "The slab's 4 methods with dispersion agree on the sign, and span 0.06 eV, or 26% of r²SCAN+rVV10's value. RPBE, without dispersion, has the same sign as r²SCAN+rVV10."}], "rate_constants": {"about": "log₁₀ of rates in s⁻¹ over one saddle at one site, by harmonic transition-state theory. Each takes its method's energies, and r²SCAN+rVV10's quantum vibrations of the atoms that the zero-point terms cover, with those under 50 cm⁻¹ raised to that. The spread is that of the methods with dispersion. It isn't the whole error, since tunnelling, other paths, anharmonic motion and the other atoms' entropy are left out. None is given where a barrier is too low for the theory, or from a molecule that the method binds by under 3kT. They haven't been checked against measurements, and aren't rates of growth or etching.", "tables": [{"of": "From the gas over the saddle. It's for a free site and an ideal gas at 1 Torr, and holds while adsorbed molecules mostly desorb again. None is given where they would mostly fill the site. The products lie above this saddle, so the whole step can be far slower.", "rates": [{"celsius": 150, "log10_per_second": {"r²SCAN+rVV10": null, "HSE06-D3(BJ)": null, "rev-vdW-DF2": 3.0, "RPBE": -7.7, "ωB97M-V": null}}, {"celsius": 250, "log10_per_second": {"r²SCAN+rVV10": null, "HSE06-D3(BJ)": null, "rev-vdW-DF2": 2.6, "RPBE": -6.0, "ωB97M-V": 4.5}}, {"celsius": 350, "log10_per_second": {"r²SCAN+rVV10": null, "HSE06-D3(BJ)": 4.4, "rev-vdW-DF2": 2.4, "RPBE": -4.8, "ωB97M-V": 4.0}}]}, {"of": "From the adsorbed complex over the saddle. The molecule can desorb instead, so this doesn't rank gases by how readily they react. The products lie above this saddle, so the whole step can be far slower.", "rates": [{"celsius": 150, "log10_per_second": {"r²SCAN+rVV10": 3.4, "HSE06-D3(BJ)": 5.7, "rev-vdW-DF2": 6.9, "RPBE": null, "ωB97M-V": 4.0}, "spread_in_decades": 3.5}, {"celsius": 250, "log10_per_second": {"r²SCAN+rVV10": 5.4, "HSE06-D3(BJ)": 7.2, "rev-vdW-DF2": 8.1, "RPBE": null, "ωB97M-V": 5.8}, "spread_in_decades": 2.7}, {"celsius": 350, "log10_per_second": {"r²SCAN+rVV10": 6.7, "HSE06-D3(BJ)": 8.3, "rev-vdW-DF2": 9.0, "RPBE": null, "ωB97M-V": 7.1}, "spread_in_decades": 2.3}]}, {"of": "Backwards from the path's end over the saddle. The molecule can desorb instead, so this doesn't rank gases by how readily they react.", "rates": [{"celsius": 150, "log10_per_second": {"r²SCAN+rVV10": 1.9, "HSE06-D3(BJ)": 4.3, "rev-vdW-DF2": 4.4, "RPBE": 8.5, "ωB97M-V": 2.4}, "spread_in_decades": 2.5}, {"celsius": 250, "log10_per_second": {"r²SCAN+rVV10": 4.2, "HSE06-D3(BJ)": 6.0, "rev-vdW-DF2": 6.2, "RPBE": 9.4, "ωB97M-V": 4.5}, "spread_in_decades": 2.0}, {"celsius": 350, "log10_per_second": {"r²SCAN+rVV10": 5.7, "HSE06-D3(BJ)": 7.2, "rev-vdW-DF2": 7.3, "RPBE": 10.1, "ωB97M-V": 5.9}, "spread_in_decades": 1.6}]}]}, "notes": ["The potential also found a route to the products apart with no saddle, whose top it puts at -0.2 eV, so the gas may be able to leave without crossing this one."], "states": {"about": "All of these are r²SCAN+rVV10's, unless a key names another method. An atom's number is its place in the cell, and a bonded neighbour is any atom within about 1.3 times the sum of the covalent radii, which at a saddle can be a mere contact. Energies count from the surface before the step, with any arriving gas far away. An imaginary wavenumber is from DFT's curvature along a direction that the optimiser's model gave, so its size is a lower limit. A slab's gap and edges are those of the whole thin slab at its k-points, surface states and underside included, so they aren't the material's own. Where a molecule has no bound empty level, its LUMO is a state of its box. The dipole is the whole cell's, and is positive where its positive end is on top.", "in_order": [{"state": "the surface before the step", "is": "a minimum", "lengths_Å": {"F141–Zn130": 1.94, "F141–Zn136": 1.94}, "bonded_neighbours_Å": {"Zn130": "F138 1.92, F141 1.94, F123 2.08, F106 2.23, O120 2.01", "Zn131": "F139 1.92, F144 1.94, F122 2.08, F107 2.23, O117 2.01", "Zn136": "O128 1.90, O120 2.09, F141 1.94, F139 1.95", "F141": "Zn130 1.94, Zn136 1.94"}, "bader_charges_e": {"Zn130": 1.46, "Zn131": 1.46, "Zn136": 1.41, "F141": -0.74}, "gap_eV": {"r²SCAN+rVV10": 1.79, "HSE06-D3(BJ)": 3.08}, "band_edges_from_the_vacuum_eV": {"r²SCAN+rVV10": {"highest_filled": -7.93, "lowest_empty": -6.14}, "HSE06-D3(BJ)": {"highest_filled": -8.88, "lowest_empty": -5.8}}, "dipole_e_Å": -0.04}, {"state": "the arriving gas", "is": "a molecule of GaCl₃", "lengths_Å": {"Ga145–Cl148": 2.1}, "bonded_neighbours_Å": {"Ga145": "Cl148 2.10, Cl147 2.10, Cl146 2.10", "Cl148": "Ga145 2.10"}, "bader_charges_e": {"Ga145": 1.61, "Cl148": -0.54}, "homo_lumo_gap_eV": {"r²SCAN+rVV10": 5.66, "HSE06-D3(BJ)": 6.6}}, {"state": "the adsorbed complex", "is": "a minimum off the path, the lowest that was found with the gas whole, which may lie at another site", "energy_eV": -1.4, "lengths_Å": {"Ga145–Cl148": 2.13, "Ga145–O128": 1.93, "Cl146–Zn134": 2.44}, "bonded_neighbours_Å": {"O128": "Zn110 1.92, Zn114 2.01, Zn136 2.14, Ga145 1.93", "Zn134": "O126 1.91, O118 2.21, F140 1.97, F143 1.98, Cl146 2.44", "Ga145": "O128 1.93, Cl148 2.13, Cl146 2.18, Cl147 2.20", "Cl146": "Ga145 2.18, Zn134 2.44", "Cl148": "Ga145 2.13"}, "bader_charges_e": {"O128": -1.28, "Zn134": 1.39, "Ga145": 1.71, "Cl146": -0.56, "Cl148": -0.54, "sum over the atoms from the gas": 0.05}, "gap_eV": {"r²SCAN+rVV10": 1.74, "HSE06-D3(BJ)": 3.0}, "dipole_e_Å": -0.14, "other_bonds_since_the_reactants": "O128–Ga145, Zn132–Cl147 and Zn134–Cl146 formed"}, {"state": "the path's start", "is": "a minimum", "energy_eV": -0.89, "lengths_Å": {"Cl148–Zn131": 2.38, "Ga145–F141": 3.46, "Ga145–Cl148": 2.25, "F141–Zn130": 1.93, "F141–Zn136": 1.94}, "other_bonds_since_the_reactants": "F106–Zn133, F107–Zn136 and F139–Ga145 formed, and F106–Zn130, F107–Zn131 and O117–Zn133 parted"}, {"state": "the saddle", "is": "a saddle", "energy_eV": -0.55, "lengths_Å": {"Cl148–Zn131": 2.13, "Ga145–F141": 2.01, "Ga145–Cl148": 3.03, "F141–Zn130": 1.99, "F141–Zn136": 2.23}, "angles_deg": {"Ga145–Cl148–Zn131": 106, "Cl148–Ga145–F141": 142, "Zn130–F141–Ga145": 170, "Zn136–F141–Ga145": 89}, "imaginary_wavenumber_per_cm": 43, "bonded_neighbours_Å": {"Zn130": "F138 1.84, F141 1.99, F123 2.05, O120 1.91", "Zn131": "O117 1.87, F144 2.07, Cl148 2.13", "Zn136": "O128 1.88, O120 1.97, F139 1.94, F107 2.04, F141 2.23", "F141": "Zn130 1.99, Zn136 2.23, Ga145 2.01", "Ga145": "F139 1.87, F141 2.01, Cl147 2.10, Cl146 2.11", "Cl148": "Zn131 2.13"}, "bader_charges_e": {"Zn130": 1.44, "Zn131": 1.28, "Zn136": 1.38, "F141": -0.78, "Ga145": 1.82, "Cl148": -0.57}, "gap_eV": {"r²SCAN+rVV10": 1.72, "HSE06-D3(BJ)": 2.71}, "dipole_e_Å": -0.27, "other_bonds_since_the_reactants": "F106–Zn133, F107–Zn136 and F139–Ga145 formed, and F107–Zn131, O117–Zn133 and Zn131–F139 parted"}, {"state": "the path's end", "is": "a minimum", "energy_eV": -1.52, "lengths_Å": {"Cl148–Zn131": 2.21, "Ga145–F141": 1.84, "Ga145–Cl148": 6.25, "F141–Zn130": 2.13, "F141–Zn136": 2.44}, "bonded_neighbours_Å": {"Zn130": "F138 1.93, F106 2.10, F123 2.12, F141 2.13, O120 1.96, Cl147 2.73", "Zn131": "O117 1.82, F122 2.07, F144 2.08, Cl148 2.21", "Zn136": "O128 1.86, O120 1.96, F139 1.99, F107 2.03", "F141": "Ga145 1.84, Zn130 2.13", "Ga145": "F141 1.84, F139 1.84, Cl146 2.09, Cl147 2.17", "Cl148": "Zn131 2.21, Zn133 2.28"}, "bader_charges_e": {"Zn130": 1.45, "Zn131": 1.29, "Zn136": 1.37, "F141": -0.76, "Ga145": 1.86, "Cl148": -0.54}, "gap_eV": {"r²SCAN+rVV10": 1.78, "HSE06-D3(BJ)": 3.05}, "dipole_e_Å": 0.43, "other_bonds_since_the_reactants": "F107–Zn136, O125–Zn135, Zn130–Cl147, Zn133–Cl148 and F139–Ga145 formed, and F107–Zn131, O117–Zn133 and Zn131–F139 parted"}, {"state": "the surface after the step", "is": "a minimum", "lengths_Å": {"Cl148–Zn131": 2.22}, "bonded_neighbours_Å": {"Zn130": "O120 1.86, F138 1.89, F106 2.00, F123 2.04", "Zn131": "O117 1.82, F122 2.06, F144 2.08, Cl148 2.22", "Zn136": "F139 1.83, F107 2.09, O128 1.84, O120 2.05", "Cl148": "Zn131 2.22, Zn133 2.28"}, "bader_charges_e": {"Zn130": 1.41, "Zn131": 1.29, "Zn136": 1.35, "Cl148": -0.54}, "gap_eV": {"r²SCAN+rVV10": 1.8, "HSE06-D3(BJ)": 3.08}, "band_edges_from_the_vacuum_eV": {"r²SCAN+rVV10": {"highest_filled": -7.11, "lowest_empty": -5.31}, "HSE06-D3(BJ)": {"highest_filled": -7.96, "lowest_empty": -4.88}}, "dipole_e_Å": 0.61, "other_bonds_since_the_reactants": "F107–Zn136, F108–Zn134, O125–Zn135 and Zn133–Cl148 formed, and F107–Zn131, F108–Zn132, O117–Zn133, O119–Zn135 and Zn131–F139 parted"}, {"state": "the leaving gas", "is": "a molecule of GaCl₂F", "lengths_Å": {"Ga145–F141": 1.73}, "bonded_neighbours_Å": {"F141": "Ga145 1.73", "Ga145": "F141 1.73, Cl147 2.09, Cl146 2.09"}, "bader_charges_e": {"F141": -0.7, "Ga145": 1.76}, "homo_lumo_gap_eV": {"r²SCAN+rVV10": 5.86, "HSE06-D3(BJ)": 6.82}}]}, "structures": {"about": "Positions in Å of the reacting groups and the atoms that hold them, with the vacuum along +z. The minima and saddles are r²SCAN+rVV10's. The slab is periodic in its plane, so two bonded atoms may be printed a cell apart.", "the path's start": "F106 7.53 -1.11 15.99; F107 10.84 4.27 15.92; O117 12.57 6.76 16.12; O120 9.38 1.65 16.19; F122 14.27 4.49 16.87; F123 10.75 -0.92 16.96; O128 12.45 1.82 16.93; Zn130 9.29 0.40 17.65; Zn131 12.95 5.91 17.77; Zn133 7.66 -2.48 17.69; Zn136 10.83 2.72 17.30; F138 8.24 -0.85 18.53; F139 11.66 4.34 18.40; F141 9.98 1.81 18.78; F144 12.97 7.77 18.55; Ga145 12.32 3.92 20.18; Cl146 12.94 1.90 20.27; Cl147 10.86 4.78 21.43; Cl148 14.08 5.26 19.77", "the saddle": "F106 7.63 -1.01 16.04; F107 10.87 4.36 15.86; O117 12.56 6.75 16.16; O120 9.32 1.64 16.18; F122 14.36 4.47 16.92; F123 10.77 -0.92 16.92; O128 12.40 1.85 16.86; Zn130 9.29 0.34 17.57; Zn131 12.85 6.04 17.86; Zn133 7.79 -2.49 17.79; Zn136 10.74 2.71 17.04; F138 8.36 -0.86 18.63; F139 10.89 3.98 18.50; F141 10.10 1.61 18.87; F144 12.96 8.01 18.50; Ga145 11.20 2.87 19.98; Cl146 12.91 1.63 20.14; Cl147 9.98 3.53 21.55; Cl148 13.22 5.12 19.75", "the path's end": "F106 7.79 -0.68 16.00; F107 10.78 4.22 16.02; O117 12.10 6.63 15.90; O120 9.35 1.66 16.30; F122 14.22 4.62 16.91; F123 10.79 -0.99 16.76; O128 12.55 1.84 17.04; Zn130 9.10 0.09 17.45; Zn131 13.12 6.31 17.37; Zn133 8.77 -3.30 18.30; Zn136 10.85 2.56 17.18; F138 8.76 -1.44 18.57; F139 10.21 3.42 18.85; F141 10.51 0.82 18.87; F144 14.56 7.55 16.52; Ga145 9.65 2.05 19.95; Cl146 10.23 2.25 21.94; Cl147 7.65 1.50 19.29; Cl148 13.89 6.60 19.42"}, "notes_on_the_results": {"doubts": ["The path's start lies 0.51 eV above the adsorbed complex. No path up to it was converged, so a higher saddle may lie there.", "By the surface after the step, F108–Zn134 formed, and F108–Zn132 and O119–Zn135 parted too. The equation doesn't show that, and the energies include it.", "By the surface after the step, Zn131 has lost 2 further bonds and risen -0.1 Å. So this path also pulls that atom from its site, and says little about the step at a more open one.", "DFT also converged a saddle 0.46 eV lower, on a proposed path that it didn't follow. That may belong to only a part of the step or lead to a poorer product, or the barrier may be that much lower.", "In the adsorbed complex, from which the barrier counts, the gas is bonded to O128, Zn132 and Zn134 and not to the reacting site. In r²SCAN+rVV10 0.51 eV of that value is its move from there to the path's start.", "This path leaves the surface 1.29 eV above its lowest form, so its reaction energy, and any rise to its products, overstate what the exchange has to cost."]}, "run_times": ["search for a molecule's low forms with the learned potential OrbMol-v2, 2 runs (4 atoms): 10 to 20 s each on 8 vCPUs (AMD EPYC, Intel Xeon).", "search for the step's paths with the learned potential PET-MAD and D3(BJ) (148 atoms): 4,637 s on 16 vCPUs (AMD EPYC).", "r²SCAN+rVV10 relaxation, with the learned potential PET-MAD choosing the steps, 13 runs (144 to 148 atoms): 44 to 165 s each on 16 vCPUs (AMD EPYC, Intel Xeon).", "r²SCAN+rVV10 single point, with a search for lower electronic states, 16 runs (144 to 148 atoms): 71 to 193 s each on 16 vCPUs (AMD EPYC, Intel Xeon).", "r²SCAN+rVV10 relaxation of a molecule in the DFT code, with the learned potential PET-MAD choosing the steps, 3 runs (4 atoms): 29 to 40 s each on 8 vCPUs (AMD EPYC, Intel Xeon).", "r²SCAN+rVV10 single point of a molecule in the DFT code, with a search for lower electronic states, 5 runs (4 atoms): 28 to 58 s each on 8 vCPUs (AMD EPYC, Intel Xeon).", "r²SCAN+rVV10 search for saddles and their ends in the DFT code, with the learned potential PET-MAD choosing the steps (148 atoms): 1,052 s on 16 vCPUs (AMD EPYC).", "rev-vdW-DF2 single point of a molecule in the DFT code, with a search for lower electronic states, 4 runs (4 atoms): 19 to 26 s each on 8 vCPUs (AMD EPYC, Intel Xeon).", "RPBE single point of a molecule in the DFT code, with a search for lower electronic states, 4 runs (4 atoms): 12 to 14 s each on 8 vCPUs (AMD EPYC, Intel Xeon).", "HSE06-D3(BJ) single point of a molecule in the DFT code, with a search for lower electronic states, 4 runs (4 atoms): 27 to 36 s each on 8 vCPUs (AMD EPYC).", "ωB97M-V single point of a molecule in the DFT code, with a search for lower electronic states, 4 runs (4 atoms): 52 to 69 s each on 8 vCPUs (AMD EPYC, Intel Xeon).", "rev-vdW-DF2 single point, with a search for lower electronic states, 3 runs (144 atoms): 48 to 76 s each on 16 vCPUs (AMD EPYC).", "RPBE single point, with a search for lower electronic states, 3 runs (144 atoms): 33 to 54 s each on 16 vCPUs (AMD EPYC).", "HSE06-D3(BJ) single point, with a search for lower electronic states, 2 runs (144 atoms): 15 to 17 s each on one H100.", "ωB97M-V single point, with a search for lower electronic states (144 atoms): 29 s on one H100.", "rev-vdW-DF2 single points on 4 structures in the DFT code, with a search for lower electronic states (148 atoms): 247 s on 16 vCPUs (AMD EPYC).", "RPBE single points on 4 structures in the DFT code, with a search for lower electronic states (148 atoms): 161 s on 16 vCPUs (AMD EPYC).", "HSE06-D3(BJ) single points on 4 structures in the DFT code, with a search for lower electronic states (148 atoms): 59 s on one H200.", "ωB97M-V single points on 4 structures in the DFT code, with a search for lower electronic states (148 atoms): 114 s on one H200.", "r²SCAN+rVV10 force constants by finite differences in the DFT code, 5 runs (144 to 148 atoms): 753 to 1,395 s each on 16 vCPUs (AMD EPYC).", "r²SCAN+rVV10 force constants by finite differences in the DFT code, 2 runs (4 atoms): 103 to 115 s each on 8 vCPUs (AMD EPYC).", "search for bound states with the learned potential PET-MAD and D3(BJ) (148 atoms): 448 s on 16 vCPUs (AMD EPYC).", "HSE06-D3(BJ) single point, with a search for lower electronic states (144 atoms): 15 s on one H200.", "ωB97M-V single point, with a search for lower electronic states, 2 runs (144 atoms): 29 to 31 s each on one H200.", "search for low forms with the learned potential PET-MAD and D3(BJ) (144 atoms): 975 s on 16 vCPUs (AMD EPYC).", "r²SCAN+rVV10 relaxation of a molecule in the DFT code, with the learned potential OrbMol-v2 choosing the steps, 2 runs (4 atoms): 14 to 19 s each on 16 vCPUs (AMD EPYC)."]}